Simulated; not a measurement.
{"formula": "KCr3O8", "space_group": "C2/m", "property": "dielectric response", "method": {"name": "r²SCAN+U (U = 1 eV on Cr) finite displacements for the vibrations and the Born charges, by forces and Berry phases, and HSE06 perturbation theory for the electronic permittivity, at 0 K, in its magnetic order and averaged over that order's domains", "program": "dft", "known_error": "In our tests of this method on magnetic insulators in which HSE06 gave a value, most of them with a U, the electronic permittivity was typically 5% from the measured one (12 crystals, whose mean errors reached 10%), and the static one typically 7% (15, many measured at room temperature, whose mean errors reached 21%)."}, "notes": ["Perturbation theory here doesn't take r²SCAN with spin, so the electronic permittivity is HSE06's, on the same structure.", "The indices and the reflectance, at normal incidence, hold well below the gap and above the vibrations, and the polarisability is by Clausius and Mossotti's relation. A single permittivity is a mean over directions, and the single index and the reflectance follow from the mean electronic permittivity. The principal indices are listed lowest first, and the birefringence is their spread.", "Tensors have x along a and y in the plane of a and b, and a Born tensor is that of the atom at its site's listed position, with a row for each direction of the field. An element's sites are numbered in the structure's order.", "The listed frequencies are harmonic, at Γ and transverse, with each degenerate set given once. Stability away from Γ wasn't calculated.", "The remaining notes are on the crystal's structure and ground state.", "In our tests on oxides, the gap in r²SCAN with a U missed measured ones by 0.5 eV on average, and was about as often too wide as too narrow.", "r²SCAN+U can choose the wrong magnetic order, or give one to a crystal that really has none."], "structure": {"cell": {"a": 8.557, "b": 5.449, "c": 7.655, "beta": 95.12}, "sites": [["K", "2a", 0, 0, 0], ["Cr", "2c", 0, 0, 0.5], ["Cr", "4i", 0.374, 0, 0.7043], ["O", "4i", 0.2258, 0, 0.5537], ["O", "4i", 0.3167, 0, 0.897], ["O", "8j", 0.0179, 0.2489, 0.3183]], "relaxed_in": "r²SCAN+U (U = 1 eV on Cr)", "starting_structure": "a measured one from the Crystallography Open Database"}, "values": {"static_permittivity": 7.33, "electronic_permittivity": 3.62, "ionic_permittivity": 3.71, "refractive_index": 1.9, "principal_refractive_indices": [1.766, 1.926, 2.009], "birefringence": 0.243, "reflectance_below_the_gap": 0.097, "electronic_polarisability_Å3_per_formula_unit": 19.8, "static_permittivity_tensor": [[7.63, 0, 0.07], [0, 9.27, 0], [0.07, 0, 5.09]], "electronic_permittivity_tensor": [[3.71, 0, 0.03], [0, 4.04, 0], [0.03, 0, 3.12]], "born_charges_e": [{"site": "K", "mean": 1.33, "tensor": [[1.08, 0, 0.21], [0, 1.26, 0], [-0.12, 0, 1.64]]}, {"site": "Cr1", "mean": 3.86, "tensor": [[4.1, 0, -1.38], [0, 5.08, 0], [0.48, 0, 2.42]]}, {"site": "Cr2", "mean": 3.68, "tensor": [[3.72, 0, 0.54], [0, 4.3, 0], [-0.26, 0, 3.01]]}, {"site": "O1", "mean": -1.45, "tensor": [[-2.75, 0, -1.57], [0, -0.48, 0], [-1.06, 0, -1.11]]}, {"site": "O2", "mean": -1.18, "tensor": [[-0.68, 0, 0.52], [0, -0.48, 0], [0.81, 0, -2.37]]}, {"site": "O3", "mean": -1.82, "tensor": [[-1.44, -1.52, 0.55], [-1.48, -3.25, 0.82], [0.17, 0.5, -0.78]]}], "infrared_active_frequencies_cm-1": [74, 84, 141, 158, 176, 225, 283, 294, 353, 377, 388, 413, 455, 482, 824, 846, 922, 987], "permittivity_that_each_adds": [0.42, 0.44, 0.33, 0.0, 0.12, 0.02, 0.31, 0.59, 0.03, 0.03, 0.06, 0.12, 0.14, 0.1, 0.5, 0.27, 0.12, 0.1], "other_optical_frequencies_cm-1": [93, 120, 138, 159, 220, 283, 378, 397, 402, 436, 461, 846, 876, 944, 1034], "highest_polar_longitudinal_frequency_cm-1": 1046}, "ground_state": {"method": "r²SCAN+U", "program": "dft", "energy_above_hull_meV_per_atom": 0, "magnetic_order": "antiferromagnetic"}, "notes_on_the_results": {"notes": ["Of the 3.71 that the ions add to the mean permittivity, 0.59 comes from the vibration at 294 cm⁻¹ (kinetic energy 60% Cr and 40% O), 0.50 from that at 824 cm⁻¹ (64% O and 36% Cr) and 0.44 from that at 84 cm⁻¹ (79% K and 15% O). The lowest vibration that adds 0.1 or more is at 74 cm⁻¹ (86% K), and adds 0.42. The polar vibrations' mean frequency, weighted by what each adds and taken over inverse squares, is 146 cm⁻¹.", "The lowest optical vibration's kinetic energy is 86% K, and the highest one's 69% O and 31% Cr.", "The structure's symmetry forbids piezoelectricity.", "For comparison, the crystal was relaxed again and calculated wholly in PBEsol, with a U of 2.8 eV on Cr. Its volume there is 0.8% larger. Its gap on the k-mesh is then 1.77 eV. That gives a mean electronic permittivity of 4.33 and a static one of 8.34, with the lowest vibration at 71 cm⁻¹. That relaxation, and any run in PBEsol with phonons or Berry phases, count in this record's times, but not in its values."]}, "run_times": {"this_property": ["r²SCAN+U finite-difference Γ-point phonons with their ground state (24 atoms, 48 k-points, spin-polarised): 9.9 min on 16 vCPUs (AMD EPYC).", "r²SCAN+U single point with Berry-phase polarisation, 37 runs (24 atoms, 96 k-points, spin-polarised): 17 to 83 s each on 16 vCPUs (AMD EPYC), summing to 29 min.", "HSE06 single point (24 atoms, 12 k-points, spin-polarised): 25 s on 16 vCPUs (AMD EPYC).", "HSE06 DFPT permittivity and Born charges with their ground state (24 atoms, 12 k-points, further k-points of its own for the field's response, spin-polarised): 2.6 min on 32 vCPUs (AMD EPYC).", "PBEsol+U single point, 2 runs (24 atoms, spin-polarised): 8 s (32 k-points) and 18 s (112 k-points) on 16 vCPUs (AMD EPYC).", "PBEsol+U relaxation (24 atoms, 32 k-points, spin-polarised, 6 steps): 15 s on 16 vCPUs (AMD EPYC).", "PBEsol+U single point with band energies, 4 runs (24 atoms, 112 k-points, spin-polarised): from 21 s (bands at 15 k-points) to 33 s (bands at 113 k-points) on 16 vCPUs (AMD EPYC), summing to 1.7 min.", "PBEsol+U DFPT Γ-point phonons, permittivity and Born charges with their ground state (24 atoms, 48 k-points, further k-points of its own for the field's response, spin-polarised): 3.5 min on 16 vCPUs (AMD EPYC).", "Together these used 13 vCPU-hours."]}}